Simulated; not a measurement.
{"formula": "Mg2Ag6In", "space_group": "P4_2/mnm", "property": "Bader charges", "method": {"name": "r²SCAN, with Bader's analysis of the density", "program": "our DFT code", "known_error": "In our tests on over 100 crystals, our DFT code's and VASP's mean charges of an element differed by 0.01 e in the median, and by about 0.3 e at most, in perchlorates, where our DFT code's match a calculation with all the electrons."}, "notes": ["Sites are numbered by element in the order of the structure's list, and are given only where an element's atoms differ by 0.05 e or more.", "A Bader charge is not an oxidation state: in a salt it's usually smaller, and in an alloy it also counts how the atoms share the space.", "Our own script averages the atoms' charges, and gives any maximum of the density on a bond between two like atoms of a non-metal or metalloid to those atoms.", "Electrons between the atoms, as in an electride, count as an atom's unless the density has a maximum there."], "values": {"mean_charges_e": {"Mg": 1.57, "Ag": -0.52, "In": -0.04}, "charges_of_unlike_sites_e": {"Ag1": -0.63, "Ag2": -0.46}, "mean_basin_volumes_Å3": {"Mg": 6.3, "Ag": 21.3, "In": 21.8}}, "structure": {"cell": {"a": 8.719, "c": 4.265}, "sites": [["Mg", "4f", 0.3171, 0.3171, 0], ["Ag", "4g", 0.3428, 0.6572, 0], ["Ag", "8i", 0.011, 0.664, 0], ["In", "2a", 0, 0, 0]], "relaxed_in": "r²SCAN", "starting_structure": "a calculated one from the Alexandria database"}, "ground_state": {"method": "r²SCAN", "program": "our DFT code", "energy_above_hull_meV_per_atom": 8, "magnetic_order": "none"}, "run_times": {"this_property": ["Our DFT code, r²SCAN single point with Bader charges (18 atoms, 256 k-points): 41 s on 4 vCPUs (Intel Xeon)."]}}